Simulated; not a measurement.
{"formula": "Ni2VGa", "space_group": "Fm-3m", "property": "shifts of the vibrations at Γ with pressure", "method": {"name": "harmonic modes at Γ, from force constants by perturbation theory in r²SCAN, in cells with 2% less and more volume, with the shape and atoms relaxed", "program": "The DFT code, with our own scripts for the modes and their slopes", "known_error": "In our only test on a metal, Sb, the slope was nearly twice the measured one, while in 14 insulators without moments, half of 62 measured slopes, all under 10 cm⁻¹ per GPa, were met within 0.4."}, "notes": ["A Grüneisen parameter is −d ln ν/d ln V, and a slope is that times the frequency over the bulk modulus, both at zero pressure and 0 K.", "In our tests, two codes' Grüneisen parameters differed by up to 0.15 for lines above 170 cm⁻¹, and mostly by up to 0.4 for those from 90 to 150, and none under 90 was compared. For a line near 90 cm⁻¹ that pressure softens fast, they were −5.9 and −4.4.", "In our tests on 20 non-magnetic metals in r²SCAN, 1.5 times the k-points along each axis changed the highest line's Grüneisen parameter by 3% or less in 18, and by 10 and 14% in the other two.", "The k-points can move a metal's low modes far: in our tests a denser mesh raised one by half in one metal, and made a large imaginary one real in another."], "caution": "Some of these results are doubtful; see the notes after them.", "values": {"highest_mode_slope_cm-1_per_GPa": 2.2, "highest_mode_gruneisen_parameter": 1.95, "least_gruneisen_parameter_of_modes_from_50_cm-1": 1.95, "modes": [{"frequency_cm-1": 139, "symmetry": "T2g", "allowed_in": "Raman", "gruneisen_parameter": 3.4, "slope_cm-1_per_GPa": 2.3, "kinetic_energy_and_motion": "Ni 100%"}, {"frequency_cm-1": 211, "symmetry": "T1u", "allowed_in": "infrared", "gruneisen_parameter": 2.46, "slope_cm-1_per_GPa": 2.5, "kinetic_energy_and_motion": "V 54%, Ni 42%"}, {"frequency_cm-1": 227, "symmetry": "T1u", "allowed_in": "infrared", "gruneisen_parameter": 1.95, "slope_cm-1_per_GPa": 2.2, "kinetic_energy_and_motion": "Ga 66%, V 25%"}], "bulk_modulus_GPa": 205}, "structure": {"cell": {"a": 5.741}, "sites": [["Ni", "8c", 0.25, 0.25, 0.25], ["V", "4a", 0, 0, 0], ["Ga", "4b", 0.5, 0.5, 0.5]], "relaxed_in": "r²SCAN", "starting_structure": "a measured one from the Crystallography Open Database"}, "ground_state": {"method": "r²SCAN", "program": "dft", "energy_above_hull_meV_per_atom": 15, "magnetic_order": "none"}, "notes_on_the_results": {"notes": ["If it's really a metal, free electrons largely hide the infrared lines.", "A separate calculation of its harmonic spectrum, by frozen waves, found no imaginary mode at its own wavevectors."]}, "run_times": {"this_property": ["r²SCAN relaxation in a fixed cell, 3 runs (4 atoms, 16×16×16 k-mesh, 1 step): 9 s each on 4 vCPUs (AMD EPYC), summing to 27 s.", "r²SCAN DFPT Γ-point phonons with their ground state, 3 runs (4 atoms, 16×16×16 k-mesh): 2.7 to 2.9 min each on 16 vCPUs (AMD EPYC), summing to 8.4 min.", "Together these used 2.3 vCPU-hours."]}}